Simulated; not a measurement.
{"step": "CH2C* → CH2* + C*", "face": "ZrSi₂(021)", "about": "Part of a network of reactions for the thermal atomic layer deposition of ZrSi2 on itself. The slab was cut from the crystal at rev-vdW-DF2's lattice (a = 3.698, b = 14.789, c = 3.674 Å), and is 8.9 Å thick, with its lowest 56% of atoms held and Si outermost. In rev-vdW-DF2 it had the lowest surface energy, by only 2.8%, of 36 endings of 9 low-index faces that aren't polar, each in its smallest cell, at chemical potentials midway between those of the film's equilibria with its two neighbouring solids. In rev-vdW-DF2's tests of this slab with Cl, CO and an adatom, a finer k-mesh than the energies' moved an energy of adsorption by up to 0.02 eV (1.3%), a wider cell (where the site was the same) by 0.03 eV (2.3%), and more held layers by 0.10 eV (7.1%), where the percentages are of those energies' mean size. By rev-vdW-DF2's static energies this ending would take up more Si even at the film's Si-poor limit, so a lone fragment here binds to a face that would probably be partly covered.", "method": "Plane-wave PAW DFT in our DFT code. rev-vdW-DF2 made the structures and vibrations, from starts that learned potentials proposed, and r²SCAN+rVV10, optB88-vdW and RPBE are single points on those structures. optB88-vdW is close kin to rev-vdW-DF2, so their agreement shows little, and RPBE has no dispersion, so it binds large fragments too weakly. A star marks what is adsorbed. Each fragment is alone in its cell on a clean face, where a film that grows is crowded and rough. Energies are electronic, with no zero-point energy unless they say so. The slab is Zr18Si36, with its lowest 30 atoms held, in a cell of 0.92 nm² by 25 Å, with a dipole correction. Its k-mesh is 2×2 shifted for structures and 3×3 for energies, which are extrapolated from a Gaussian smearing of 0.2 eV. Each energy had a search for lower electronic states. rev-vdW-DF2's also tested for a magnet, and the other methods have spin only where it found one. Wavenumbers are with the slab held still, so by the reduced mass the stretch of a bond to one of its atoms is too low, by up to about half where that atom is much the lighter. Reactants and products are each at their lowest found, and apart, from runs that aren't among those timed here. Atoms count as bonded within 1.22 times the sum of their covalent radii plus 0.1 Å, and hollows of different stacking aren't told apart.", "search": "The learned potential PET-MAD began 18 scans and 40 guesses with the bonds half made, and refined the lowest, which it also tried at 24 other places. Another learned potential climbed from 32 copies of the lowest tops. DFT tried 3 of the lowest paths, and a lower one may exist. Moves between sites and conformers are taken to be faster than the step. One calculator jumped between all these structures, which is the likely cause of any warning on its trajectory's energy.", "known_errors": ["Against 15 barriers of small molecules on Ru, Rh, Ir and NiAl, derived from measurements (three are those of functionals that match molecular beams, one of them RPBE), the mean absolute error was 0.41 eV (46% of the mean size) in rev-vdW-DF2, 0.50 (55%) in r²SCAN+rVV10, 0.35 (39%) in optB88-vdW and 0.16 (18%) in RPBE. On average rev-vdW-DF2 put the 7 from the gas 0.56 eV (77%) too low, the 5 splittings on the surface 0.29 eV (31%) too low and the 3 recombinations 0.28 eV (22%) too high. In rev-vdW-DF2, 29 differences between them of over 0.2 eV (0.87 on average) were 58% off, and 86% had the right sign. So rev-vdW-DF2 missed our pass mark (0.2 eV and 25%, with differences under 50% off and 85% right in sign). RPBE met it. Trends between faces are barely tested. No measured case had a halogen, a precursor or a large ligand, or was on Mo or a silicide.", "A random 162 steps were searched again on PET-MAD alone, about three times as hard and from another seed. In rev-vdW-DF2 its top was over 0.1 eV lower (about 14% of a typical barrier) in 24, and that much higher in 11. Only 10 of the lower ones were converged saddles that lead to the products, and those were at most 0.5 eV lower.", "As a test of the program alone, VASP made r²SCAN+rVV10 single points on the same structures for 1099 steps of smaller fragments without spin. Its barriers differed from our DFT code's by a mean 0.004 eV (0.6% of their mean size), and by at most 0.03."], "outcome": "The top is a saddle that was converged on DFT's forces, with a negative curvature along its mode. DFT relaxations from its two sides gave the structures before and after it. Those could stop at 0.05 eV/Å, so either may be a shelf and no true minimum.", "top_above_the_reactants_eV": {"rev-vdW-DF2": 1.42, "r²SCAN+rVV10": 1.4, "optB88-vdW": 1.43, "RPBE": 1.42, "range": "0.03 eV, 2% of their mean size (0.03 eV without RPBE)"}, "reaction_energy_eV": {"rev-vdW-DF2": -0.33, "r²SCAN+rVV10": -0.53, "optB88-vdW": -0.37, "RPBE": -0.34, "range": "0.20 eV, 51% of their mean size (0.20 eV without RPBE)", "signs": "agree"}, "rates": {"about": "By transition-state theory, at kT/h over the highest in free energy of the top and the two sides, with no tunnelling, diffusion or count of equivalent paths. Where two fragments meet, a constant is per site, and is to be multiplied by both coverages. The adsorbate's atoms vibrate harmonically on a rigid slab, with imaginary modes and those under 50 cm⁻¹ raised to that, which understates the entropy of what is loosely bound.", "°C": [200, 300, 400], "forward": {"rev-vdW-DF2_zero_point_change_to_the_top_eV": -0.07, "rev-vdW-DF2_prefactor_over_the_top_at_300_°C_per_s": "5.9e+12", "log10_rate_constant_per_s": {"rev-vdW-DF2": [-1.6, 0.9, 2.7], "r²SCAN+rVV10": [-1.5, 1.0, 2.8], "optB88-vdW": [-1.8, 0.8, 2.6], "RPBE": [-1.6, 0.9, 2.7], "range": [0.3, 0.2, 0.2], "range_without_RPBE": [0.3, 0.2, 0.2]}}, "backward": {"rev-vdW-DF2_zero_point_change_to_the_top_eV": 0.0, "rev-vdW-DF2_prefactor_over_the_top_at_300_°C_per_s": "4.9e+12", "log10_rate_constant_per_s": {"rev-vdW-DF2": [-5.9, -2.6, -0.3], "r²SCAN+rVV10": [-7.9, -4.3, -1.7], "optB88-vdW": [-6.5, -3.1, -0.7], "RPBE": [-6.0, -2.7, -0.4], "range": [2.0, 1.7, 1.4], "range_without_RPBE": [2.0, 1.7, 1.4]}}}, "in_rev-vdW-DF2": {"apart": {"CH2C*": "C to 1 Si and 2 Zr; C to 1 Zr", "CH2*": "C to 1 Si and 1 Zr", "C*": "C to 2 Si and 2 Zr"}, "along_the_path": {"before": {"eV_against_the_top_on_the_structures_mesh": -1.19, "parting_C1–C2_Å": 1.41, "bonded": "C to 2 Si and 2 Zr; C to 1 Zr"}, "top": {"eV_against_the_top_on_the_structures_mesh": 0.0, "parting_C1–C2_Å": 2.11, "bonded": "C to 2 Si and 2 Zr; C to 1 Si and 1 Zr"}, "after": {"eV_against_the_top_on_the_structures_mesh": -0.77, "parting_C1–C2_Å": 3.24, "bonded": "C to 2 Si and 2 Zr; C to 1 Si and 1 Zr"}}, "at_the_top": {"bonds_to_the_slab_Å": {"C1–Si(s)": [1.85, 1.9], "C1–Zr(s)": [2.27, 2.69], "C2–Si(s)": [1.99], "C2–Zr(s)": [2.52]}, "own_bonds_Å": {"C2–H3": 1.1, "C2–H4": 1.1}, "bader_charge_e": -2.52, "bader_charges_e": {"C1": -1.87, "C2": -0.74, "H3": 0.05, "H4": 0.05}, "work_function_eV": {"clean": 4.95, "with_it": 4.63}, "d_band_centre_of_the_bonded_atoms_when_clean_eV": 1.29, "largest_move_of_a_slab_atom_Å": 0.29, "wavenumbers_cm-1": "433i 232 266 412 452 596 689 818 921 1321 2981 3060", "structure_Å": "C1 0.00 0.00 0.23; C2 -1.68 -1.11 0.89; H3 -2.08 -0.22 1.40; H4 -1.23 -1.80 1.62; Zr(s) -0.59 -1.52 -1.35; Zr(s) 1.51 1.60 -1.32; Si(s) -1.18 1.29 -0.39; Si(s) 1.70 -0.85 0.15; Si(s) -3.11 -1.84 -0.27"}}, "run_times": ["a search for a fragment's poses with the learned potential PET-MAD (58 atoms): 118 s on 16 vCPUs (AMD EPYC).", "a search for a step's saddles with the learned potential PET-MAD (58 atoms): 490 s on 16 vCPUs (Intel Xeon).", "rev-vdW-DF2 search for a saddle and its ends in our DFT code, with the learned potential PET-MAD choosing the steps (58 atoms): 1,201 s on 16 vCPUs (Intel Xeon).", "rev-vdW-DF2 relaxation of a slab in our DFT code (54 atoms): 18 s on 16 vCPUs (AMD EPYC).", "rev-vdW-DF2 single point on a slab in our DFT code, with a search for lower electronic states, 3 runs (54 to 58 atoms): 11 to 127 s each on 16 vCPUs (AMD EPYC).", "r²SCAN+rVV10 single point on a slab in our DFT code, with a search for lower electronic states, 2 runs (54 to 58 atoms): 105 to 166 s each on 16 vCPUs (Intel Xeon).", "optB88-vdW single point on a slab in our DFT code, with a search for lower electronic states, 2 runs (54 to 58 atoms): 20 to 50 s each on 16 vCPUs (AMD EPYC, Intel Xeon).", "RPBE single point on a slab in our DFT code, with a search for lower electronic states, 2 runs (54 to 58 atoms): 16 to 40 s each on 16 vCPUs (AMD EPYC, Intel Xeon).", "searches for saddles and their ends with a learned potential, and not DFT (58 atoms): 13 s on one shared H100.", "rev-vdW-DF2 force constants of an adsorbate by finite differences in our DFT code (58 atoms): 249 s on 16 vCPUs (AMD EPYC)."]}